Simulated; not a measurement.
{"formula": "ScWN3", "space_group": "P2_1/m", "property": "phonon spectrum", "method": {"name": "harmonic phonons by finite displacements in r²SCAN", "program": "The DFT code for the forces and phonopy 4.13 for the interpolation, with our own scripts for the force constants and sums", "known_error": "In our tests of r²SCAN on insulators without moments, the highest optical frequency at Γ, without any longitudinal shift, was typically 1.3% from the measured one (91 crystals) and the entropy at 298 K 1.2% (62), with nine in ten within about 6 and 4%, but one soft polar mode was 30% too low."}, "notes": ["The force constants are from frozen waves at 8 distinct wavevectors, on a superlattice that is at least 6 Å across.", "The LO–TO splitting is from Born charges and ε∞ found by perturbation theory with r²SCAN.", "The optical frequencies at Γ are without the shift of the longitudinal modes.", "On a superlattice under 10 Å across the displacements may be off by 5% or more, since it has few of the long waves on which they rest.", "The sums over the modes are given whether or not the crystal survives to each temperature, and leave out anharmonicity and thermal expansion.", "An instability between the calculated wavevectors could be missed, as could a weak one to a uniform strain.", "The Debye temperature is that of a Debye spectrum with the same mean frequency, and can lie far from the usual one, which rests on the sound waves.", "The dispersion's lines are in the reciprocal axes of the conventional cell, and run from Γ up to the wave that doubles the primitive cell. A point with * is interpolated, which is least sure for the lowest branches, and can make a real mode imaginary. At ζ = 0 the longitudinal modes have their shift for that direction. On a superlattice under 10 Å across, a low mode with * can be off by half or more, as one was in our test of HfVGe.", "Wavevectors q are in the reciprocal axes of the conventional cell.", "The values leave out spin–orbit coupling.", "The remaining notes are on the crystal's structure and ground state.", "The gap in r²SCAN is typically 20 to 30% too narrow, by our tests."], "values": {"has_imaginary_modes": false, "highest_frequency_cm-1": 1019, "optical_frequencies_at_gamma_cm-1": [87, 91, 159, 180, 198, 236, 240, 268, 288, 305, 308, 343, 360, 370, 387, 406, 414, 445, 480, 566, 617, 664, 795, 800, 837, 933, 985], "highest_longitudinal_frequency_at_gamma_cm-1": 1019, "frequencies_at_zone_boundary_cm-1": {"q = (0, 0, 1/2)": [49, 60, 64, 77, 120, 130, 178, 196, 235, 240, 269, 309, 316, 321, 325, 360, 369, 390, 405, 417, 483, 486, 619, 657, 669, 797, 799, 869, 982, 987], "q = (1/2, 0, 1/2)": [59, 81, 103, 112, 140, 145, 167, 178, 182, 259, 278, 278, 295, 321, 333, 348, 382, 401, 426, 437, 447, 485, 590, 617, 663, 799, 799, 923, 968, 1018], "q = (1/2, 0, 0)": [92, 92, 105, 110, 147, 149, 150, 176, 191, 243, 283, 292, 304, 313, 325, 334, 381, 411, 417, 424, 452, 539, 603, 624, 668, 786, 798, 916, 979, 1010], "q = (1/2, 1/2, 0)": [125, 125, 147, 147, 174, 174, 232, 232, 236, 236, 259, 259, 319, 319, 328, 328, 410, 410, 436, 436, 493, 493, 561, 561, 758, 758, 821, 821, 976, 976], "q = (1/2, 1/2, 1/2)": [128, 128, 134, 134, 186, 186, 223, 223, 230, 230, 267, 267, 320, 320, 345, 345, 414, 414, 422, 422, 511, 511, 550, 550, 751, 751, 822, 822, 975, 975], "q = (0, 1/2, 1/2)": [129, 129, 144, 144, 203, 203, 216, 216, 248, 248, 272, 272, 306, 306, 341, 341, 433, 433, 437, 437, 461, 461, 570, 570, 770, 770, 810, 810, 971, 971], "q = (0, 1/2, 0)": [133, 133, 146, 146, 196, 196, 214, 214, 253, 253, 267, 267, 319, 319, 344, 344, 416, 416, 447, 447, 481, 481, 562, 562, 762, 762, 810, 810, 970, 970]}, "dispersion_cm-1": {"(ζ, 0, 0)": {"ζ = 0": [0, 0, 0, 87, 91, 159, 180, 198, 240, 242, 268, 289, 308, 343, 350, 360, 370, 394, 406, 414, 480, 551, 568, 617, 664, 795, 800, 905, 985, 993], "ζ = 1/4*": [40, 55, 82, 100, 120, 167, 168, 189, 189, 254, 282, 289, 310, 322, 336, 346, 375, 404, 411, 420, 465, 546, 586, 621, 666, 790, 799, 910, 980, 1005], "ζ = 1/2": [92, 92, 105, 110, 147, 149, 150, 176, 191, 243, 283, 292, 304, 313, 325, 334, 381, 411, 417, 424, 452, 539, 603, 624, 668, 786, 798, 916, 979, 1010]}, "(0, ζ, 0)": {"ζ = 0": [0, 0, 0, 87, 91, 159, 186, 198, 236, 240, 268, 288, 305, 339, 343, 370, 387, 406, 414, 436, 445, 480, 566, 617, 795, 800, 822, 837, 933, 985], "ζ = 1/4*": [73, 89, 118, 140, 156, 162, 219, 224, 238, 258, 267, 273, 306, 323, 352, 357, 405, 413, 419, 448, 462, 480, 544, 599, 763, 794, 806, 835, 950, 981], "ζ = 1/2": [133, 133, 146, 146, 196, 196, 214, 214, 253, 253, 267, 267, 319, 319, 344, 344, 416, 416, 447, 447, 481, 481, 562, 562, 762, 762, 810, 810, 970, 970]}, "(0, 0, ζ)": {"ζ = 0": [0, 0, 0, 87, 91, 159, 180, 198, 238, 240, 268, 288, 308, 324, 343, 360, 370, 391, 406, 414, 480, 495, 617, 658, 664, 795, 800, 866, 985, 985], "ζ = 1/4*": [29, 41, 57, 87, 90, 152, 179, 197, 232, 245, 268, 295, 316, 321, 334, 360, 370, 390, 410, 412, 480, 492, 618, 657, 666, 796, 800, 868, 983, 986], "ζ = 1/2": [49, 60, 64, 77, 120, 130, 178, 196, 235, 240, 269, 309, 316, 321, 325, 360, 369, 390, 405, 417, 483, 486, 619, 657, 669, 797, 799, 869, 982, 987]}}, "density_of_states": {"bin_width_cm-1": 100, "percent_of_modes": [5, 18, 18, 15, 17, 6, 2, 7, 5, 7, 1]}, "mean_frequency_cm-1": 414, "mean_frequency_by_element_cm-1": {"Sc": 253, "W": 195, "N": 541}, "debye_temperature_of_the_mean_frequency_K": 795, "widest_gap_cm-1": 0, "zero_point_energy_meV_per_atom": 77.0, "vibrational_free_energy_meV_per_atom": {"50 K": 77, "100 K": 76, "200 K": 68, "298 K": 53, "600 K": -26, "1000 K": -184}, "vibrational_entropy_J_per_K_mol_atoms": {"50 K": 1.0, "100 K": 4.0, "200 K": 11.1, "298 K": 17.5, "600 K": 31.8, "1000 K": 43.7}, "isochoric_heat_capacity_J_per_K_mol_atoms": {"50 K": 2.3, "100 K": 6.9, "200 K": 13.9, "298 K": 17.8, "600 K": 22.5, "1000 K": 24.0}, "isochoric_specific_heat_at_298_K_J_per_g_K": 0.329, "mean_on_site_force_constant_N_per_m": {"Sc": 190, "W": 694, "N": 291}, "rms_displacement_along_one_axis_at_298_K_Å": {"Sc": 0.069, "W": 0.057, "N": 0.078}, "rms_displacement_along_one_axis_at_0_K_Å": {"Sc": 0.041, "W": 0.026, "N": 0.054}, "rms_displacement_by_axis_at_298_K_Å": {"Sc": {"a": 0.069, "b": 0.069, "c": 0.07}, "W": {"a": 0.058, "b": 0.053, "c": 0.058}, "N": {"a": 0.079, "b": 0.072, "c": 0.08}}}, "structure": {"cell": {"a": 5.319, "b": 3.466, "c": 7.907, "beta": 107.91}, "sites": [["Sc", "2e", 0.0291, 0.25, 0.3276], ["W", "2e", 0.4823, 0.25, 0.8165], ["N", "2e", 0.2062, 0.25, 0.606], ["N", "2e", 0.6291, 0.25, 0.1129], ["N", "2e", 0.783, 0.25, 0.759]], "relaxed_in": "r²SCAN", "starting_structure": "a calculated one from the Open Quantum Materials Database"}, "ground_state": {"method": "r²SCAN", "program": "dft", "energy_above_hull_meV_per_atom": 4, "magnetic_order": "none"}, "notes_on_the_results": {"notes": ["The zone's boundary is listed only where a wave doubles the cell. The softest mode there has 66% of its kinetic energy on W, 17% on Sc and 16% on N, and moves the atoms mostly along a. N moves furthest.", "The spectrum has no gap wider than 6 cm⁻¹."]}, "run_times": {"this_property": ["r²SCAN single point, 21 runs (10 atoms, 192 k-points): 21 to 38 s each on 4 vCPUs, summing to 11 min.", "r²SCAN single point, 62 runs (20 atoms, 96 k-points): 16 to 42 s each on 16 vCPUs (AMD EPYC), summing to 23 min.", "r²SCAN DFPT permittivity and Born charges with their ground state (10 atoms, 120 k-points, further k-points of its own for the field's response): 16 s on 16 vCPUs (AMD EPYC).", "phonopy, phonon spectrum and thermal properties from given force constants (10 atoms): 3 s on 4 vCPUs (AMD EPYC).", "phonopy, phonon density of states from given force constants (10 atoms): 2 s on 4 vCPUs (AMD EPYC).", "phonopy, phonon dispersion from given force constants (10 atoms): 2 s on 4 vCPUs (AMD EPYC).", "Together these used 6.8 vCPU-hours."]}}